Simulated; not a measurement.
{"formula": "Cu3SbSe3", "space_group": "Pnma", "property": "point defect", "of": {"defect": "N on Se's site", "site": ["Se", "4c", 0.0089, 0.25, 0.3555]}, "method": {"name": "r²SCAN supercell at one k-point, searched from several starting structures in PBEsol, corrected for its size, and set against HSE06's band edges", "program": "VASP 6.6.1, with our DFT code for the band edges and the permittivity, and pydefect 0.10.1 for the correction", "known_error": "Twenty-four acceptors' levels were 0.26 eV from measured ones on average, and mostly too deep; formation energies were 0.5 eV off for Schottky and Frenkel pairs, nearly all in halides, and a like calculation of neutral oxygen vacancies was 0.8 eV off."}, "notes": ["N₂ is taken as no richer than at 1000 K and 1 bar, and all else is at 0 K.", "Only the nearest neighbours are listed, so longer bonds may be left out.", "The remaining notes are on the crystal's structure and ground state.", "r²SCAN puts Cu's and Ag's filled d levels too high, so such a compound's gap is typically 0.6 to 1.1 eV too narrow, and can close."], "caution": "Some of these results are doubtful; see the notes after them.", "values": {"host_band_gap_eV": 1.32, "stable_charges": [0, -1], "transition_levels": [{"charges": "0/-1", "above_valence_band_eV": 0.03, "below_conduction_band_eV": 1.29, "kind": "shallow acceptor"}], "formation_energy_with_fermi_level_at_valence_band_top_eV": {"0": 2.98, "-1": 3.01}, "formation_energy_with_fermi_level_in_mid_gap_eV": 2.35, "growth_for_these_energies": {"favours_the_defect": "most", "chemical_potentials_from_elements_at_0_K_eV": {"N": -1.03, "Se": -0.48}, "in_equilibrium_with": ["the phases into which the crystal would decompose, in its place", "elemental Cu", "N₂ gas at 1000 K and 1 bar", "solid Cu₃Se₂ from the Materials Project"]}}, "structure": {"cell": {"a": 8.017, "b": 10.604, "c": 6.829}, "sites": [["Cu", "4c", 0.209, 0.25, 0.0532], ["Cu", "8d", 0.1034, 0.0508, 0.2269], ["Sb", "4c", 0.2472, 0.25, 0.6165], ["Se", "4c", 0.0089, 0.25, 0.3555], ["Se", "8d", 0.1576, 0.0598, 0.8449]], "relaxed_in": "r²SCAN", "starting_structure": "a measured one from the Crystallography Open Database"}, "ground_state": {"method": "r²SCAN", "program": "our DFT code", "energy_above_hull_meV_per_atom": 31, "magnetic_order": "none"}, "notes_on_the_results": {"notes": ["Charges from +1 to −1 were calculated, in a supercell of 56 atoms whose images lie 10.5 Å apart. There, at one mean-value k-point, away from Γ, VASP relaxed 13 defect structures with PBEsol, and then, with r²SCAN, the best at each charge that the defect held. A relaxation stops, often at its first step in the second functional, once it is predicted to gain under 4 meV more in the first or 8 meV in the second, and that gain is counted. One that runs out of steps may have up to 50 meV left. The size correction (after Kumagai and Oba) uses a static permittivity of 12.2 to 18.9 by axis. Of two sites it is on the one that is lowest at a charge of −1, by 0.09 eV in PBEsol. Its other charges were started only there, and on another site its levels may differ.", "Aligned by the mean electrostatic potential, HSE06's valence-band top lies 0.57 eV below r²SCAN's, and its conduction-band bottom 0.02 eV above r²SCAN's, whose gap is 0.73 eV with the supercell's settings. These values leave out spin–orbit coupling, which narrows the ground state's gap by 0.03 eV. Unless it is said below, a deep level stays put while those edges move, so its depth changes by that edge's shift.", "The level (0/−1) is shallow: no deeper state of its hole was found by a search that began in PBEsol, and a hydrogen-like model with a calculated band mass of 0.55 free-electron masses binds it by roughly 0.028 eV.", "At a charge of −1, it has 4 Cu at 1.91 to 2.12 Å and 1 Sb at 2.07 Å, where Se had 4 Cu at 2.41 to 2.61 Å and 1 Sb at 2.61 Å, and lies 0.3 Å off the site, and one Cu atom has moved 1.1 Å towards the defect's site.", "These energies put the crystal 31 meV per atom above its competing phases of other formulas, so it is taken as level with them, which narrows the chemical potentials' range or fixes them.", "With the Fermi level at the valence-band top, the formation energy is 5.39 eV at a charge of +1. By these runs that charge is never stable, and in a larger cell the defect may not keep it."]}, "run_times": {"this_property": ["Our DFT code, HSE06 single point with band energies (28 atoms, 36 k-points, bands at 4 k-points): 9.9 min on 32 vCPUs (AMD EPYC).", "Our DFT code, r²SCAN single point with band energies (28 atoms, 54 k-points, bands at 4 k-points): 16 s on 16 vCPUs (AMD EPYC).", "Our DFT code, r²SCAN DFPT Γ-point phonons, permittivity and Born charges with their ground state (28 atoms, 54 k-points, further k-points of its own for the field's response): 7.7 min on 16 vCPUs (AMD EPYC).", "pydefect, finite-size charge corrections, 11 runs: 2 to 3 s each on 4 vCPUs (Intel Xeon), summing to 26 s.", "Its runs, timed or not, include those on the perfect crystal, and any on an element, but not those behind its hull of competing phases."]}}